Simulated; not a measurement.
{"formula": "TbAgSe2", "space_group": "I4_1md", "property": "piezoelectric response", "method": {"name": "r²SCAN, from the Berry phases and stresses of strained cells, the Born charges and the vibrations at Γ, at 0 K", "program": "our DFT code", "known_error": "In our tests of r²SCAN on three crystals like wurtzite, d₃₃ was 2 to 20% from the measured one, and a soft crystal's coefficients, or those whose electrons' and atoms' parts largely cancel, can be much further off; none of those tests used our PAW files with 4f in the core."}, "notes": ["The remaining notes are on the crystal's structure and ground state.", "Tb is calculated as trivalent, with its 4f electrons held in the core, so their moment and levels are left out. Its PAW file is pslibrary's, regenerated with an added f projector that was set by agreement with VASP.", "r²SCAN puts Cu's and Ag's filled d levels too high, so such a compound's gap is typically 0.6 to 1.1 eV too narrow, and can close."], "caution": "The crystal's structure or ground state is in some doubt; see the notes after the results.", "structure": {"cell": {"a": 5.677, "c": 12.34}, "sites": [["Ag", "4a", 0, 0, 0], ["Tb", "4a", 0, 0, 0.4642], ["Se", "4a", 0, 0, 0.2293], ["Se", "4a", 0, 0, 0.6956]], "relaxed_in": "r²SCAN", "starting_structure": "a calculated one from the Materials Project"}, "values": {"largest_longitudinal_e_C_per_m2": null, "largest_longitudinal_d_pC_per_N": null, "largest_shear_d_pC_per_N": null, "size_of_hydrostatic_d_pC_per_N": null, "largest_longitudinal_g_mV_m_per_N": null, "largest_thickness_coupling_k2_percent": null, "largest_shear_thickness_coupling_k2_percent": null, "largest_clamped_film_e31f_C_per_m2": null, "largest_harvesting_figure_GPa": null, "e_C_per_m2": null, "d_pC_per_N": null}, "ground_state": {"method": "r²SCAN", "program": "our DFT code", "energy_above_hull_meV_per_atom": 39, "magnetic_order_without_4f_moments": "none"}, "notes_on_the_results": {"notes": ["No reliable coefficients were found. A vibration at Γ is imaginary, at 22i cm⁻¹, so in r²SCAN the crystal would distort, unless zero-point motion or heat holds it. The response to a strain is given only at a minimum. That vibration's kinetic energy is 79% Ag and 11% Se. Moving the atoms along the vibration at 22i cm⁻¹ would lower the space group to Cc or Cm, or further, depending on how its components are combined.", "The remaining notes are on the crystal's structure and ground state.", "The crystal's relaxation moved far from the starting structure.", "The crystal lies 39 meV per atom above another structure of this formula, one built by analogy with a form of TbAgTe₂, in space group P-42_1m."]}, "run_times": {"this_property": ["Our DFT code, r²SCAN DFPT Γ-point phonons, permittivity and Born charges with their ground state (8 atoms, 75 k-points, 144-point k-mesh for the field's response in a reduced basis): 4.2 min on 16 vCPUs (AMD EPYC).", "Our DFT code, r²SCAN DFPT permittivity and Born charges with their ground state (8 atoms, 288 k-points, 1,152-point k-mesh for the field's response in a reduced basis): 3.7 min on 16 vCPUs (AMD EPYC).", "Our DFT code, r²SCAN DFPT Γ-point phonons with their ground state (8 atoms, 288 k-points): 6.2 min on 16 vCPUs (AMD EPYC).", "Together these used 3.7 vCPU-hours."]}}